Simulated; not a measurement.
{"guest": "Ni", "face": "NiSi(111)", "about": "Ni in place of Si, from the face inwards. That bears on whether it gathers at the face of a growing film of NiSi, or is buried in it. The face was cut from the crystal with a = 5.16, b = 3.36, c = 5.60 Å, with Ni and Si outermost.", "method": "Plane-wave PAW DFT in VASP 6.6.1, with its usual datasets at 450 eV. rev-vdW-DF2 made the structures, from the proposals of the learned potential PET-MAD. RPBE, BEEF-vdW and r²SCAN+rVV10 are single points on those, with all lengths scaled to each one's own lattice. The face is an ideal one, in a small cell with no other defect, and energies are electronic unless they say otherwise. The slab is Ni36Si40, 10.7 Å thick with its lowest 26 atoms held, in a cell of 0.77 nm² by 24.3 Å. Its k-mesh is 2×3 shifted for structures and 4×5 shifted for energies, which are extrapolated from a Gaussian smearing of 0.2 eV, and have a dipole correction. The slab's runs have no spin, and each state was tested for a magnet from one start in rev-vdW-DF2. As the clean slab relaxed, an atom moved by 0.33 Å from the ideal cut. Against rev-vdW-DF2's, lengths are +1.0% in RPBE, +0.5% in BEEF-vdW, -0.8% in r²SCAN+rVV10. The guest is counted from ferromagnetic solid Ni, and the atom that it replaces from solid Si, which needn't be in equilibrium with this compound.", "search": "One Si atom was replaced in each of 4 of its planes. At each site, PET-MAD relaxed 32 starts up to 1.5 Å off the site, and DFT the lowest one or two that stayed within 2.4 Å of it and left the other atoms on theirs. Any structure in which whole planes of the film had slid was set aside, even if lower, since these values are for the unfaulted film. The guest may be lower between the atoms, on top of the face, or where a neighbour has filled the site, none of which is sought here, and nor is any barrier.", "known_errors": ["Our check against measurements, mostly quoted ones, had only lone atoms in pure metals, with no halogen and only two on a lattice site. It added the interstitials' zero-point energies. For the deepest H's energy against the enthalpy of solution in the bulk, in 14 cases (H), rev-vdW-DF2 was off by a mean 0.11 eV (24% of their mean size), and by 21% in the changes between them, which met our mark. The first figure is 42% in RPBE, 52% in BEEF-vdW and 23% in r²SCAN+rVV10. For the face's state against the deepest, beside the enthalpy of segregation, in 15 cases (C, S, Si and H), rev-vdW-DF2 was off by a mean 0.29 eV (23% of their mean size), and by 56% in the changes between them, which missed our mark. The first figure is 25% in RPBE, 25% in BEEF-vdW and 30% in r²SCAN+rVV10. Those on a lattice site were off by 0.70 eV (50%) and 0.75 eV (79%), against measurements that we had marked beforehand as weak.", "In random samples, the differences between a case's states and tops moved by a mean 0.01 eV (1% of their mean size) and at most 0.10 eV, in 174 cases, with two more k-points each way in rev-vdW-DF2. Lone atoms' formation energies then moved by a mean 0.01 eV (1% of their mean size) and at most 0.14 eV, in 171 cases. The Bader charges' grid wasn't tested.", "Our DFT code, a second code with its own datasets, differed on the energies between states and tops by a mean 0.02 eV (1% of their mean size) and at most 0.14 eV, in 122 cases, and in r²SCAN+rVV10 by a mean 0.02 eV (1% of their mean size) and at most 0.15 eV, in 122 cases. It didn't repeat the formation energies.", "On lattice sites, a larger slab moved those differences in rev-vdW-DF2 by a mean 0.11 eV (13% of their mean size) and at most 0.53 eV, in 18 cases, and the formation energies by a mean 0.09 eV (5% of their mean size) and at most 0.59 eV, in 20 cases.", "Between the atoms, a larger slab moved those differences in rev-vdW-DF2 by a mean 0.08 eV (4% of their mean size) and at most 0.37 eV, in 9 cases, and the formation energies by a mean 0.05 eV (4% of their mean size) and at most 0.20 eV, in 9 cases.", "With three times the starts, on the same potential, 1 of 119 states and 1 of 15 tops were new or over 0.05 eV lower."], "sites": [{"site_under_the_outermost_atoms_Å": 0.0, "the_guest_lies": "beside or over the vacancy, rather than in it", "formation_energy_eV": {"rev-vdW-DF2": 0.84, "RPBE": 0.63, "BEEF-vdW": 0.53, "r²SCAN+rVV10": 0.91, "range": "0.38 eV, 52% of their mean size", "signs": "agree"}, "energy_over_that_at_4.9_Å_eV": {"rev-vdW-DF2": -0.61, "RPBE": -0.69, "BEEF-vdW": -0.73, "r²SCAN+rVV10": -0.68, "range": "0.12 eV, 18% of their mean size", "signs": "agree"}, "in_rev-vdW-DF2": {"move_off_the_site_Å": 1.2, "height_over_the_clean_face's_outermost_atoms_Å": -0.93, "nearest_neighbours_Å": {"Si": [2.22, 2.31, 2.39, 2.42], "Ni": [2.4, 2.49, 2.53, 2.55]}, "bader_charge_e": -0.34, "largest_move_of_a_film_atom_Å": 1.48, "it_and_its_neighbours_Å": "Ni 0.00 0.00 -0.93; Si -0.77 -2.01 -0.36; Si -1.53 0.54 -2.57; Si -1.55 1.71 -0.31; Ni 0.10 2.22 -1.83; Si 1.49 -0.89 -2.61; Ni 1.49 -1.93 -0.41; Ni -2.49 -0.41 -0.70; Ni 2.35 0.89 -1.39"}}, {"site_under_the_outermost_atoms_Å": 0.3, "the_guest_lies": "beside or over the vacancy, rather than in it", "formation_energy_eV": {"rev-vdW-DF2": 1.02, "RPBE": 0.76, "BEEF-vdW": 0.74, "r²SCAN+rVV10": 1.07, "range": "0.33 eV, 37% of their mean size", "signs": "agree"}, "energy_over_that_at_4.9_Å_eV": {"rev-vdW-DF2": -0.43, "RPBE": -0.56, "BEEF-vdW": -0.53, "r²SCAN+rVV10": -0.51, "range": "0.13 eV, 26% of their mean size", "signs": "agree"}, "in_rev-vdW-DF2": {"move_off_the_site_Å": 1.46, "height_over_the_clean_face's_outermost_atoms_Å": -0.78, "nearest_neighbours_Å": {"Si": [2.14, 2.18, 2.33], "Ni": [2.34, 2.4, 2.52]}, "bader_charge_e": -0.52, "largest_move_of_a_film_atom_Å": 0.31, "it_and_its_neighbours_Å": "Ni 0.00 0.00 -0.78; Si -1.40 -1.49 -0.17; Si -1.14 1.83 -0.47; Si -0.81 -0.75 -2.84; Ni 1.42 1.84 -0.51; Ni 1.51 0.03 -2.65; Ni 0.45 -2.30 -1.72"}}, {"site_under_the_outermost_atoms_Å": 2.5, "the_guest_lies": "in the site", "formation_energy_eV": {"rev-vdW-DF2": 1.41, "RPBE": 1.17, "BEEF-vdW": 1.15, "r²SCAN+rVV10": 1.49, "range": "0.34 eV, 26% of their mean size", "signs": "agree"}, "energy_over_that_at_4.9_Å_eV": {"rev-vdW-DF2": -0.04, "RPBE": -0.14, "BEEF-vdW": -0.12, "r²SCAN+rVV10": -0.09, "range": "0.10 eV, of values near zero", "signs": "agree"}, "in_rev-vdW-DF2": {"move_off_the_site_Å": 0.26, "height_over_the_clean_face's_outermost_atoms_Å": -2.23, "nearest_neighbours_Å": {"Si": [2.41, 2.55, 2.59, 2.67], "Ni": [2.46, 2.49, 2.49, 2.52, 2.56, 2.56]}, "bader_charge_e": -0.11, "largest_move_of_a_film_atom_Å": 0.7, "it_and_its_neighbours_Å": "Ni 0.00 0.00 -2.23; Si 1.63 -0.06 -0.46; Ni 1.77 0.12 -3.93; Ni -2.45 0.03 -2.65; Ni -0.62 -0.07 0.18; Ni 1.74 1.76 -1.72; Si -1.40 -1.95 -3.08; Ni 0.84 -2.31 -2.91; Ni -0.55 1.41 -4.29; Si -0.26 2.01 -0.61; Si 0.33 -2.06 -0.56"}}, {"site_under_the_outermost_atoms_Å": 4.9, "the_guest_lies": "in the site", "formation_energy_eV": {"rev-vdW-DF2": 1.45, "RPBE": 1.31, "BEEF-vdW": 1.26, "r²SCAN+rVV10": 1.58, "range": "0.32 eV, 23% of their mean size", "signs": "agree"}, "in_rev-vdW-DF2": {"move_off_the_site_Å": 0.21, "height_over_the_clean_face's_outermost_atoms_Å": -4.82, "nearest_neighbours_Å": {"Si": [2.38, 2.42], "Ni": [2.44, 2.44, 2.48, 2.48, 2.53, 2.53]}, "bader_charge_e": -0.1, "largest_move_of_a_film_atom_Å": 0.25, "it_and_its_neighbours_Å": "Ni 0.00 0.00 -4.82; Si 0.65 -1.70 -3.28; Si -1.36 -1.81 -5.67; Ni -0.08 0.37 -2.42; Ni -2.40 0.21 -5.21; Ni 1.83 0.22 -6.48; Ni 0.91 -2.20 -5.54; Ni 1.73 1.73 -4.19; Ni -0.49 1.55 -6.76"}}], "doubts": ["Some of these results are doubtful; see the notes after them."], "notes_on_the_results": {"doubts": ["The state at 0.0 Å has one of the film's atoms 1.5 Å off its site, so its energy includes that rearrangement.", "The state at 2.5 Å has a whole plane of the film shifted sideways by 0.3 Å, so its energy may depend on the slab's size.", "The state at 2.5 Å isn't the lowest that was found. A structure with one of the film's atoms moved by over 1.5 Å lies 0.51 eV lower, in rev-vdW-DF2 on the structures' mesh, and such structures weren't sought for themselves."]}, "run_times": ["rev-vdW-DF2 single points on a crystal at several volumes in VASP, 3 runs (1 to 8 atoms): 356 to 1,259 s each on 16 vCPUs (AMD EPYC).", "RPBE single points on a crystal at several volumes in VASP, 3 runs (1 to 8 atoms): 23 to 200 s each on 16 vCPUs (AMD EPYC).", "BEEF-vdW single points on a crystal at several volumes in VASP, 3 runs (1 to 8 atoms): 380 to 592 s each on 16 vCPUs (AMD EPYC).", "r²SCAN+rVV10 single points on a crystal at several volumes in VASP, 3 runs (1 to 8 atoms): 106 to 719 s each on 16 vCPUs (AMD EPYC).", "a search with the learned potential PET-MAD, 5 runs (76 atoms): 60 to 171 s each on 16 vCPUs (AMD EPYC, Intel Xeon).", "rev-vdW-DF2 relaxation of a slab in VASP, with the learned potential PET-MAD choosing the steps, 9 runs (76 atoms): 565 to 1,192 s each on 16 vCPUs (AMD EPYC, Intel Xeon).", "rev-vdW-DF2 single point on a slab in VASP, with Bader's charges by critic2, 7 runs (76 atoms): 600 to 1,739 s each on 16 vCPUs (AMD EPYC, Intel Xeon).", "RPBE, BEEF-vdW and r²SCAN+rVV10 single points on a slab in VASP, 5 runs (76 atoms): 2,967 to 6,258 s each on 16 vCPUs (AMD EPYC, Intel Xeon).", "rev-vdW-DF2 test for spin in VASP, 5 runs (76 atoms): 3,635 to 6,396 s each on 16 vCPUs (AMD EPYC)."]}